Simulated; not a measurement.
{"formula": "Ca4ZrTi3Ge4O20", "space_group": "P-1", "property": "effective masses", "method": {"name": "r²SCAN without spin–orbit coupling or phonons, as the bare bands' conductivity masses, averaged over each edge's carriers at 300 K", "program": "The DFT code and BoltzTraP2 26.3.1", "known_error": "We have no test on bands as narrow as its holes', whose masses depend strongly on the functional, and whose real carriers often hop as small polarons, while in our tests the electrons' masses of 12 semiconductors were 8% off HSE06's."}, "notes": ["A carrier's mass is the harmonic mean over directions.", "The distance to the next band is the least at one k-point, among the states within 0.1 eV of the edge.", "The calculated cell is nearly 2 copies of a smaller one. That folds the bands, so the next band can be the same one, brought from another wavevector.", "The remaining notes are on the crystal's structure and ground state.", "In a wide-gap oxide of Ti, V, Nb, Ta, Mo or W, the gap in r²SCAN is typically 0 to 15% below the measured edge of absorption, by our tests."], "values": {"electron_mass_mₑ": 1.9, "electron_masses_by_direction_mₑ": {"at 5° from [1−1−1]": 1.2, "at 10° from [11−1]": 2.1, "at 20° from [101]": 3.6}, "electron_density_of_states_mass_mₑ": 1.7, "effective_density_of_conduction_states_at_300_K_per_cm3": 5.8e+19, "distance_to_the_next_conduction_band_eV": 0.18, "hole_mass_mₑ": 3.6, "hole_masses_by_direction_mₑ": {"at 18° from c": 2.1, "at 6° from the normal to the bc plane": 3.7, "at 17° from the normal to the ac plane": 11}, "hole_density_of_states_mass_mₑ": 5.0, "effective_density_of_valence_states_at_300_K_per_cm3": 2.8e+20, "distance_to_the_next_valence_band_eV": 0.13}, "structure": {"cell": {"a": 6.667, "b": 8.081, "c": 7.926, "alpha": 68.1, "beta": 85.53, "gamma": 87.7}, "sites": [["Ca", "2i", 0.1543, 0.1894, 0.526], ["Ca", "2i", 0.3625, 0.3132, 0.9561], ["Zr", "1a", 0, 0, 0], ["Ti", "1h", 0.5, 0.5, 0.5], ["Ti", "2i", 0.25, 0.7503, 0.7436], ["Ge", "2i", 0.1278, 0.5531, 0.1946], ["Ge", "2i", 0.3805, 0.9413, 0.3081], ["O", "2i", 0.0275, 0.3483, 0.2132], ["O", "2i", 0.0458, 0.2726, 0.8349], ["O", "2i", 0.147, 0.946, 0.7917], ["O", "2i", 0.1876, 0.8885, 0.4837], ["O", "2i", 0.2376, 0.4981, 0.402], ["O", "2i", 0.2815, 1.0048, 0.0956], ["O", "2i", 0.3087, 0.605, 0.0084], ["O", "2i", 0.366, 0.5581, 0.6897], ["O", "2i", 0.4543, 0.2402, 0.6623], ["O", "2i", 0.4718, 0.1461, 0.3019]], "relaxed_in": "r²SCAN", "starting_structure": "a calculated one from the Materials Project"}, "ground_state": {"method": "r²SCAN", "program": "dft", "energy_above_hull_meV_per_atom": 5, "magnetic_order": "none"}, "run_times": {"this_property": ["r²SCAN single point with band energies, 6 runs (32 atoms, 36 k-points): from 11 s (bands at 1 k-point) to 46 s (bands at 320 k-points) on 16 vCPUs (AMD EPYC), summing to 3.5 min.", "BoltzTraP2, band interpolation and Boltzmann transport (32 atoms, 10 bands, 530 irreducible k-points): 8 s on 4 vCPUs (AMD EPYC).", "Together these used 57 vCPU-minutes."]}}